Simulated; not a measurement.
{"formula": "Cr2AsN", "space_group": "Pmmn", "property": "magnetocrystalline anisotropy and orbital moments", "method": {"name": "r²SCAN with spin–orbit coupling, in the projected form, by second variation, summed by tetrahedra, without the spins' canting", "program": "dft", "known_error": "On 20 ferromagnetic metals in our tests, given their measured structures and orders, it had the measured easy direction for 16 and the anisotropy constant within a factor of two for 10, but another order can reverse its sign. r²SCAN has no unique form for spins that can tilt. On 60 random magnets with small cells, in the DFT code but with smearing, older PAW data and coarser k-meshes, the spin–orbit part in its multicollinear form, which we trust less, differed from the projected form's by a median of 21%, and had the other sign for 6."}, "notes": ["These values belong to the calculated collinear order, which may well not be the real one, and another order would have others.", "The anisotropy is for 0 K, and includes the dipolar energy. We haven't tested the orbital moments against measurements.", "The remaining notes are on the crystal's structure and ground state.", "r²SCAN can give a metal moments that are too large, or that the real one lacks, and can choose the wrong order."], "caution": "The crystal's structure or ground state is in some doubt; see the notes after the results.", "structure": {"origin_choice": 2, "cell": {"a": 3.206, "b": 5.307, "c": 5.798}, "sites": [["Cr", "4e", 0.25, 0.0134, 0.1903], ["As", "2a", 0.25, 0.25, 0.5804], ["N", "2b", 0.25, 0.75, 0.9317]], "relaxed_in": "r²SCAN", "starting_structure": "a calculated one from the Open Quantum Materials Database"}, "values": {"anisotropy_constant_MJ_per_m3": 0.61, "anisotropy_energy_meV_per_magnetic_atom": 0.094, "easy_axis": "a", "hard_axis": "b", "direction_is_clear_of_the_k_point_error": true, "orbital_moments_μB": {"spins along a": {"Cr": -0.01}, "spins along c": {"Cr": -0.01}}}, "ground_state": {"method": "r²SCAN", "program": "dft", "energy_above_hull_meV_per_atom": 188, "magnetic_order": "antiferromagnetic"}, "notes_on_the_results": {"notes": ["In the calculated order, spins are opposed in all of the Cr–Cr pairs at 2.51 Å and in all at 2.73 Å. The real crystal's pattern can be another.", "Spin–orbit coupling is added to the collinear state by second variation. In r²SCAN the spin moments within atomic spheres are Cr ±2.29 μB.", "The easiest direction is a. Spins along c cost 0.094 meV per magnetic atom more, and along b, the hardest, 0.131. The barrier between the first two is K = 0.61 MJ/m³, to within about 0.01 from the k-points and how they are summed.", "In meV per magnetic atom, the energy along c less that along a is made of +0.064 from spin–orbit coupling in second variation with smearing, +0.003 from removing the smearing and +0.027 from the dipolar fields between the atoms (without a sample's shape). Half the change in each element's spin–orbit energy is Cr +0.029, As +0.036, N +0.000. That splits what two elements cause together equally between them, and would add up to the first part if second order were exact.", "Orbital moments are means over a site's atoms, projected on orthogonalised (Löwdin) atomic orbitals, in second variation, and positive where parallel to the atom's spin.", "The dipolar part is summed over the spin density of the run without spin–orbit coupling. It leaves out each atom's field on itself, taking an atom to be all the points that lie nearest to it. With touching spheres as the atoms, it would be +0.026 meV per magnetic atom, in place of +0.027.", "In its projected form, r²SCAN sees the spin density only along the direction that is being tested, so a tilt of the spins away from that direction has no exchange field. Symmetry lets the spins cant when they lie along some of these directions. The projected form leaves out the energy of that canting, which can exceed the whole anisotropy, and reverse its sign.", "The finest k-mesh has 1,728 points. The directions' energies are summed on it by tetrahedra, which have no smearing but converge more slowly with the k-mesh. The density, the spin and orbital moments and the elements' shares have a Gaussian smearing of 0.1 eV. The PAW data and the cutoff, of 561 eV, are the defaults of the DFT code.", "The remaining notes are on the crystal's structure and ground state.", "The ground state's bands, in r²SCAN, touch or overlap only slightly, and that functional can close a real gap."]}, "run_times": {"this_property": ["r²SCAN single point (16 atoms, 216 k-points, spin-polarised): 41 s on 8 vCPUs (Intel Xeon).", "NumPy and SciPy, dipolar sum over the spin density: 7 s on 8 vCPUs (Intel Xeon).", "r²SCAN single point with force-theorem magnetic anisotropy, continued from the converged state (16 atoms, 216 k-points, 1,728-point k-mesh for the non-self-consistent bands, spin-polarised): 9.3 min on 8 vCPUs (Intel Xeon).", "Together these used 81 vCPU-minutes."]}}